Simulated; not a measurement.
{"formula": "Sc5Ge2.25Si0.75", "space_group": "P6_3/mcm", "property": "random alloy", "of": {"alloy": "Sc5(Ge1-xSix)3", "x": 0.25}, "method": {"name": "r²SCAN on a special quasirandom cell of 64 atoms, at 0 K and without the entropy of mixing", "program": "The DFT code, and icet 4.0 for the arrangement", "known_error": "We have no test on such alloys, and in our tests on eight alloys of two metals, the mixing energy missed the measured or fitted one by 17 meV per atom on average, and by 48 in Cu–Au."}, "notes": ["Neither end member was found to have moments, and the cell was calculated without spin.", "The formation energy is relative to hcp Sc (ferromagnetic in r²SCAN, unlike the real metal; the moments lower that metal by about 40 meV per Sc atom), diamond Ge and diamond Si."], "structure": {"cell": {"a": 7.923, "c": 5.886}, "sites": [["Sc", "4d", "1/3", "2/3", 0], ["Sc", "6g", 0.2414, 0, 0.25], [{"Ge": 0.75, "Si": 0.25}, "6g", 0.6067, 0, 0.25]], "relaxed_in": "r²SCAN", "starting_structure": "one between the relaxed Sc5Ge3 and Sc5Si3, both begun in the structure of Sc5Ge3, which is a calculated one from the Materials Project"}, "values": {"mixing_energy_meV_per_atom": -0.2, "interaction_parameter_eV_per_shared_site": -0.002, "formation_energy_eV_per_atom": -0.892, "density_g_per_cm3": 4.25, "volume_Å3_per_atom": 20.0, "volume_above_vegards_law_percent": 0.0}, "ground_state": {"method": "r²SCAN", "program": "dft", "energy_above_hull_meV_per_atom": 0}, "notes_on_the_results": {"notes": ["The mixing energy takes the end members on the cell's own k-points, and would be −0.1 meV per atom with them on their usual meshes. In our tests on small cells of metals, the k-points left errors of up to 4 meV per atom in the mixing energy.", "The structure is the supercell's average, in Sc5Ge3's symmetry, and the atoms lie up to 0.02 Å from its sites. A learned potential took the relaxation's first steps, and DFT finished it."]}, "run_times": {"this_property": ["r²SCAN single point, 8 runs (16 atoms): from 24 s (6×6×6 k-mesh, light settings) to 61 s (150 k-points, spin-polarised, light settings) on 4 vCPUs, summing to 5.3 min.", "r²SCAN single point, 4 runs: from 6 s (16 atoms, 150 k-points, light settings) to 38 s (32 atoms, 108 k-points, spin-polarised, light settings) on 16 vCPUs, summing to 79 s.", "r²SCAN single point (16 atoms, 150 k-points, spin-polarised, light settings): 3 s on one H100 GPU.", "r²SCAN relaxation (16 atoms, 175 k-points, 5 steps): 30 s on 4 vCPUs (Intel Xeon Platinum 8259CL).", "r²SCAN single point with band energies (16 atoms, 175 k-points, bands at 92 k-points): 54 s on 4 vCPUs (Intel Xeon Platinum 8259CL).", "The learned potential PET-MAD, first guess at the structure, which DFT may not use (16 atoms): 10 s on 4 vCPUs (AMD EPYC).", "r²SCAN single point, 7 runs (16 atoms): from 16 s (150 k-points, light settings) to 76 s (150 k-points, spin-polarised, light settings) on 4 vCPUs (Intel Xeon), summing to 4.3 min.", "r²SCAN single point, 9 runs: from 8 s (16 atoms, 441 k-points) to 5.8 min (64 atoms, 84 k-points) on 16 vCPUs, summing to 12 min.", "r²SCAN relaxation, 2 runs: 14 s (16 atoms, 175 k-points, 3 steps) and 2.2 min (64 atoms, 40 k-points, 4 steps) on 16 vCPUs (Intel Xeon).", "r²SCAN single point with band energies (16 atoms, 175 k-points, bands at 92 k-points): 14 s on 16 vCPUs (Intel Xeon).", "The learned potential PET-MAD, relaxations of the shaken end members, with the choice of their supercell (64 atoms): 19 s on 4 vCPUs (AMD EPYC).", "icet and the learned potential PET-MAD, search for a special quasirandom structure, and its relaxation to start DFT from (64 atoms): 17 s on 4 vCPUs (AMD EPYC).", "Together these used 4.9 vCPU-hours and 3 s of an H100.", "Its runs, timed or not, include those on its pure end members."]}}